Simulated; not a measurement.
{"formula": "MnCrF4", "space_group": "P2_1/c", "property": "relaxed structure and formation energy", "method": {"name": "r²SCAN+U (U = 1.7 eV on Mn and 1 eV on Cr)", "program": "dft", "known_error": "On oxides and halides with a U in our tests, it missed measured formation enthalpies by 0.03 eV per atom and volumes by 1% on average. Its competing phases and elements may have used one too. Put on one zero, their energies agreed within 0.13 meV per atom in nine of ten, but about one magnetic run in fifty ended in another state."}, "notes": ["A learned potential took the relaxation's first steps, and DFT finished it. No distortion of lower symmetry was looked for, except any that an order of spins or orbitals brings, so the crystal may be unstable against one.", "The hull is built from a list of measured and predicted phases of these elements, in the same method. Most of those were relaxed by a learned potential and then loosely by DFT, which in a few left the potential's cell as it was.", "The energies of the metals with a U, and of O₂, F₂ and Cl₂, each have a shift that is fitted to measured formation enthalpies.", "In our tests on fluorides of Cr and Co, the method favoured the metal's higher valence by about 0.2 eV per metal atom, which bears on the energy above the hull.", "A label such as F1 counts that element's sites, in the structure's order.", "The formation energy is relative to Mn's fitted energy, Cr's fitted energy and F₂'s fitted energy.", "Our list of phases has no other structure of this formula, so none was compared.", "In our tests on five chlorides and bromides, the gap in r²SCAN with a U was up to 1.5 eV too narrow. We have tested no fluoride, whose gap may be several eV too narrow.", "r²SCAN+U can choose the wrong magnetic order, or give one to a crystal that really has none."], "caution": "Some of these results are doubtful; see the notes after them.", "values": {"formation_energy_eV_per_atom": -2.815, "energy_above_hull_meV_per_atom": 15, "band_gap_eV": 2.17, "gap_is_direct": false, "least_direct_gap_eV": 2.24, "density_g_per_cm3": 3.88, "volume_Å3_per_atom": 13.06, "magnetic_order": "antiferromagnetic", "kind_of_order_is_decided_in_this_method": true, "net_moment_μB_per_formula_unit": 0.0, "dimensions_of_bonding": 3, "is_polar": false, "nearest_neighbours_Å": {"Cr–F": 1.96, "Mn–F": 2.07}, "neighbours": {"Mn": "6 F (2 at 2.07, 2 at 2.15 and 2 at 2.17 Å) [MnF₆ octahedron, angles 79 to 101°]", "Cr": "6 F (2 at 1.96, 2 at 2.04 and 2 at 2.40 Å) [CrF₆ octahedron, uneven bonds, angles 75 to 105°]", "F1": "1 Cr at 2.04 Å and 2 Mn at 2.15 and 2.17 Å", "F2": "2 Cr at 1.96 and 2.40 Å and 1 Mn at 2.07 Å"}, "shortest_distances_of_other_pairs_Å": {"Mn–Cr": 3.39, "Mn–Mn": 3.87, "Cr–Cr": 3.87}, "lowest_mixture_of_other_formulas": [{"formula": "MnF2", "space_group": "P4_2/mnm", "share_of_atoms": 0.5, "formation_energy_eV_per_atom": -2.953, "structure_is_from": "the Materials Project"}, {"formula": "CrF3", "space_group": "R-3c", "share_of_atoms": 0.444, "formation_energy_eV_per_atom": -3.044, "structure_is_from": "the Materials Project"}, {"formula": "Cr", "share_of_atoms": 0.056}], "energy_above_that_mixture_meV_per_atom": 15}, "structure": {"cell": {"a": 5.697, "b": 4.83, "c": 6.037, "beta": 109.39}, "sites": [["Mn", "2a", 0, 0, 0], ["Cr", "2d", 0.5, 0, 0.5], ["F", "4e", 0.1633, 0.186, 0.3437], ["F", "4e", 0.3364, 0.7068, 0.6189]], "relaxed_in": "r²SCAN+U (U = 1.7 eV on Mn and 1 eV on Cr)", "before_relaxation": {"source": "a calculated one from the Alexandria database", "space_group": "P2_1/c", "cell": {"a": 5.837, "b": 4.899, "c": 6.116, "beta": 110.26}, "sites": [["Mn", "2a", 0, 0, 0], ["Cr", "2d", 0.5, 0, 0.5], ["F", "4e", 0.1613, 0.189, 0.3433], ["F", "4e", 0.3376, 0.7055, 0.624]]}}, "notes_on_the_results": {"notes": ["Through its 6 F, Mn shares edges with 2 Cr, and corners with 4 Mn (Mn–F–Mn 127°) and 4 Cr. Through its 6 F, Cr shares edges with 2 Mn, and corners with 4 Mn and 4 Cr (Cr–F–Cr 125°).", "The relaxed crystal is itself among the listed phases, one from Alexandria.", "The lowest calculated mixture of competing phases rests on the fitted energy of Cr, with which that metal's compounds are usually off by 0.1 eV for each of its atoms, and seldom by over 0.3. Alloys and other metal-rich compounds of Cr are left out in r²SCAN+U, and one of them might lower the mixture.", "Occupations of the d shells' natural orbitals, out of 1 for each spin, with U = 1 eV on Cr and 1.7 eV on Mn: Mn, majority 1.00 × 3, 0.99 × 2 and minority 0.07, 0.06, 0.03, 0.02 × 2; Cr, majority 0.99 × 2, 0.98, 0.96, 0.17 and minority 0.13, 0.06, 0.05, 0.04, 0.03.", "The electrons with a U may settle in several states, and this is the lowest that a search found in this cell.", "The band gap is indirect, from the zone-boundary point k = (0.5, 0, −0.5) to Γ. The least direct gap lies at Γ. Here k is in the reciprocal axes of the conventional cell."]}, "run_times": {"relaxation_and_ground_state": ["The learned potential PET-OMat, first guess at the structure, which DFT may not use (12 atoms): 9 s on 4 vCPUs (Intel Xeon).", "r²SCAN+U single point, 26 runs (spin-polarised): from 10 s (12 atoms, 60 k-points, light settings) to 56 s (24 atoms, 32 k-points, light settings) on 4 vCPUs, summing to 9.3 min.", "r²SCAN+U single point, 5 runs (spin-polarised): from 9 s (24 atoms, 32 k-points, light settings) to 17 s (12 atoms, 240 k-points) on 16 vCPUs (AMD EPYC), summing to 65 s.", "r²SCAN+U search for the lowest filling of the orbitals, 2 runs (12 atoms, 3×3×3 k-mesh, spin-polarised, light settings): 28 to 33 s each on 4 vCPUs.", "r²SCAN+U relaxation, 2 runs (12 atoms, spin-polarised): 11 s (60 k-points, 7 steps) and 28 s (240 k-points, 5 steps) on 16 vCPUs (AMD EPYC).", "r²SCAN+U single point with band energies, 2 runs (12 atoms, 240 k-points, spin-polarised): 13 s (bands at 16 k-points) and 23 s (bands at 206 k-points) on 16 vCPUs (AMD EPYC).", "Together these used 79 vCPU-minutes."]}}